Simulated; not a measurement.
{"formula": "Y3FeSe", "space_group": "P2_1/m", "property": "altermagnetism and spin splitting", "method": {"name": "r²SCAN", "program": "dft", "known_error": "Its classing of a given order agreed with a second analysis for all 137 antiferromagnets in our tests, so it is as sure as the calculated order and structure."}, "notes": ["These values belong to the calculated collinear order, which may well not be the real one, and another order would have others.", "The remaining notes are on the crystal's structure and ground state.", "r²SCAN can give a metal moments that are too large, or that the real one lacks, and can choose the wrong order."], "values": {"is_altermagnet": false, "largest_spin_moment_within_a_sphere_μB": 2.53}, "structure": {"cell": {"a": 8.433, "b": 3.738, "c": 8.461, "beta": 110.19}, "sites": [["Y", "2e", 0.0787, 0.25, 0.2464], ["Y", "2e", 0.3048, 0.25, 0.9559], ["Y", "2e", 0.6582, 0.25, 0.3876], ["Fe", "2e", 0.071, 0.25, 0.5833], ["Se", "2e", 0.6335, 0.25, 0.736]], "relaxed_in": "r²SCAN", "starting_structure": "a calculated one from the Alexandria database"}, "ground_state": {"method": "r²SCAN", "program": "dft", "energy_above_hull_meV_per_atom": 86, "magnetic_order": "antiferromagnetic"}, "notes_on_the_results": {"notes": ["In the calculated order, spins are parallel out to 7.78 Å, and opposed in all of the Fe–Fe pairs at 8.05 Å and in all at 8.39 Å. The real crystal's pattern can be another.", "It isn't an altermagnet, since a translation takes one spin's atoms to the other's, which makes the two spins' bands the same at every k-point. None of the orders that were searched is one."]}}